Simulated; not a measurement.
{"formula": "Y2MgRu2", "space_group": "Immm", "property": "magnetic moments under pressure", "method": {"name": "r²SCAN, from cells of slightly less and more volume with the shape and atoms relaxed, at 0 K", "program": "dft", "known_error": "In our tests of r²SCAN on three strongly magnetic metals, the net moment's fall with pressure was within 12% of the measured one in two of them, but three times too small in YFe₂, and in 29 crystals whose d ln m/d ln V was 1 or more, another meta-GGA found no magnetic order in half, and typically differed by a factor of two in the rest."}, "caution": "The crystal's structure or ground state is in some doubt; see the notes after the results.", "values": {"log_moment_slope_with_log_volume": 4.31, "hydrostatic_bulk_modulus_GPa": 87.5}, "structure": {"cell": {"a": 4.411, "b": 5.725, "c": 8.354}, "sites": [["Y", "4i", 0, 0, 0.2944], ["Mg", "2b", 0, 0.5, 0.5], ["Ru", "4g", 0, 0.2858, 0]], "relaxed_in": "r²SCAN", "starting_structure": "a calculated one from the Alexandria database"}, "ground_state": {"method": "r²SCAN", "program": "dft", "energy_above_hull_meV_per_atom": 20, "magnetic_order": "antiferromagnetic", "kind_of_order_is_decided_in_this_method": false}, "notes_on_the_results": {"notes": ["With 2% less and more volume (steps of 0.02 in ln V), and the shape and atoms relaxed, in the same magnetic order, the pressure changes by +1.82 and −1.68 GPa, which is a bulk modulus of 87.5 GPa. Each 1% of volume changes a by 0.30%, b by 0.25% and c by 0.45%.", "The integral of the spin density's size, which is 0.24 μB per atom, changes by −8.85% when squeezed and by +8.39% when stretched, so d ln m/d ln V is 4.31.", "The remaining notes are on the crystal's structure and ground state.", "The magnetic order is undecided, since the lowest states are too close to rank with confidence. DFT often gives a metal weak moments that the real one lacks, so this one's may not be real.", "The ground state leaves out spin–orbit coupling, which is strong on Ru, and can change or remove the moments, and with them the order and any gap."]}, "run_times": {"this_property": ["r²SCAN relaxation in a fixed cell, 9 runs (10 atoms, 486 k-points, spin-polarised): from 28 s (4 steps) to 50 s (2 steps) on 16 vCPUs, summing to 5.7 min."]}}